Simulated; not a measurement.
{"formula": "Sr5Ca3Mn3Ti5O24", "space_group": "P1", "property": "magnetic ground state among collinear orders", "method": {"name": "r²SCAN+U (U = 1.7 eV on Mn and 1.4 eV on Ti)", "program": "dft", "known_error": "On oxides and halides with a U in our tests, it told rightly whether a magnet has a net moment or is an antiferromagnet in 158 of 184, missed measured ordered moments by 0.3 μB on average, and gave an order to 10 of 11 that really have none. Its competing phases and elements may have used any of our builds. Put on one zero, their energies agreed within 0.13 meV per atom in nine of ten, but about one magnetic run in fifty ended in another state."}, "notes": ["The moments are spins alone, and a site's is that within a sphere whose radius is about 0.4 of its atom's shortest bond.", "A label such as Mn1 counts that element's sites, in the structure's order.", "In our tests on oxides, the gap in r²SCAN with a U missed measured ones by 0.5 eV on average, and was about as often too wide as too narrow."], "caution": "Some of these results are doubtful; see the notes after them.", "values": {"magnetic_order": "ferrimagnetic", "kind_of_order_is_decided_in_this_method": false, "net_moment_μB_per_formula_unit": 3.0, "magnetisation_T": 0.077, "site_moments_μB": {"Mn1": 2.55, "Mn2": -2.54, "Mn3": 2.53}, "list_of_orders": [{"order": "spins opposed in all of the Mn1–Mn2 pairs at 3.79 Å, all of the Mn2–Mn3 pairs at 3.82 Å, all at 3.85 Å and all of the Mn1–Mn1 pairs at 7.70 Å", "energy_meV_per_magnetic_atom": -18.9}, {"order": "the ground state's order (spins opposed in all of the Mn1–Mn2 pairs at 3.79 Å, all of the Mn2–Mn3 pairs at 3.82 Å, all at 3.85 Å and none of the Mn1–Mn1 pairs at 7.70 Å)", "energy_meV_per_magnetic_atom": -18.2}, {"order": "spins opposed in none of the Mn1–Mn2 pairs at 3.79 Å, all of the Mn2–Mn3 pairs at 3.82 Å, all at 3.85 Å and all of the Mn1–Mn1 pairs at 7.70 Å", "energy_meV_per_magnetic_atom": -17.8}, {"order": "parallel spins", "energy_meV_per_magnetic_atom": 0}]}, "structure": {"cell": {"a": 7.692, "b": 7.676, "c": 7.668, "alpha": 90, "beta": 90.01, "gamma": 89.88}, "sites": [["Sr", "1a", 0, 0, 0], ["Sr", "1a", 0.0058, -0.0099, 0.5029], ["Sr", "1a", 0.4952, -0.0131, 0.5029], ["Sr", "1a", 0.5009, 0.4938, 0.5028], ["Sr", "1a", 0.4882, 0.9961, 0.9996], ["Ca", "1a", 0.012, 0.4871, 0.5055], ["Ca", "1a", 0.0028, 0.5065, 1.0005], ["Ca", "1a", 0.4798, 0.5041, 0.9998], ["Mn", "1a", 0.2478, 0.2485, 0.7524], ["Mn", "1a", 0.2468, 0.7429, 0.7525], ["Mn", "1a", 0.2465, 0.7434, 0.2505], ["Ti", "1a", 0.2469, 0.2487, 0.2504], ["Ti", "1a", 0.7496, 0.249, 0.251], ["Ti", "1a", 0.7503, 0.2492, 0.7525], ["Ti", "1a", 0.7506, 0.7415, 0.251], ["Ti", "1a", 0.7505, 0.7418, 0.7524], ["O", "1a", 0.2242, 0.496, 0.7705], ["O", "1a", 0.2284, 0.7249, 0.5024], ["O", "1a", 0.2705, 0.2612, 0.5059], ["O", "1a", 0.223, 0.5002, 0.2363], ["O", "1a", 0.224, 0.2382, 0.9975], ["O", "1a", 0.2629, -0.0052, 0.7401], ["O", "1a", 0.2633, 0.7513, 0.0014], ["O", "1a", 0.2652, 0.9915, 0.262], ["O", "1a", 0.4945, 0.2691, 0.7809], ["O", "1a", 0.4924, 0.7236, 0.2599], ["O", "1a", 0.4919, 0.7271, 0.7436], ["O", "1a", 0.4983, 0.2728, 0.2235], ["O", "1a", 0.7341, -0.0044, 0.2188], ["O", "1a", 0.7378, -0.0045, 0.7841], ["O", "1a", 0.7806, 0.285, 0.001], ["O", "1a", 0.7358, 0.6989, 0.0014], ["O", "1a", 0.7232, 0.2155, 0.5023], ["O", "1a", 0.7753, 0.4963, 0.2938], ["O", "1a", 0.7704, 0.496, 0.7106], ["O", "1a", 0.7547, 0.7775, 0.5021], ["O", "1a", 1.001, 0.2303, 0.2767], ["O", "1a", 1.0047, 0.2346, 0.7247], ["O", "1a", 1.0024, 0.7567, 0.7687], ["O", "1a", 1.0022, 0.7621, 0.2342]], "relaxed_in": "r²SCAN+U (U = 1.7 eV on Mn and 1.4 eV on Ti)", "starting_structure": "a calculated one from the Materials Project"}, "ground_state": {"method": "r²SCAN+U", "program": "dft", "energy_above_hull_meV_per_atom": 21}, "notes_on_the_results": {"notes": ["By their coarse meshes of k-points, the list's energies can be several meV off.", "The crystal's relaxation moved far from the starting structure.", "The magnetic order is undecided, since the lowest states are too close to rank with confidence. One of them has opposed spins and no net moment, and the values are for another. Spins are opposed in all of the Mn1–Mn2 pairs at 3.79 Å and in all of the Mn2–Mn3 pairs at 3.82 Å. The pairs that O bridges at over 140° are Mn–O–Mn at 3.79 to 3.88 Å (166 to 171°), all opposed.", "No state is clearly lower than this one, of those found from 38 collinear starts. The list's distances and energies, per Mn, are from rougher runs with fewer k-points, on the structure relaxed from parallel spins. With the two compared states relaxed and with the full k-points, this state lies 22 meV per Mn below parallel spins. The list leaves out further states, from −17.1 up."]}}